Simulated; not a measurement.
{"formula": "AgCuAl2S4", "space_group": "I-42m", "property": "point defect", "of": {"defect": "Mg on Cu's site"}, "method": {"name": "r²SCAN supercell at one k-point, searched from several starting structures in PBEsol, corrected for its size, and set against HSE06's band edges", "program": "VASP 6.6.1, with our DFT code for the band edges and the permittivity, and pydefect 0.10.1 for the correction"}, "notes": ["Charges from +1 to −1 were calculated, in a supercell of 48 atoms whose images lie 10.1 Å apart. There, at one mean-value k-point, away from Γ, VASP relaxed nine defect structures with PBEsol, and then, with r²SCAN, the best at each charge that the defect held. A relaxation stops, often at its first step in the second functional, once it is predicted to gain under 4 meV more in the first or 8 meV in the second, and that gain is counted. One that runs out of steps may have up to 50 meV left. The size correction (after Kumagai and Oba) uses a static permittivity of 7.4 to 7.9 by axis.", "This Mg has its usual valence at a charge of +1, so at −1 the last electrons may be trapped on the host's atoms beside it, or lie in its own 3s shell. Only the nearest neighbours are listed, so longer bonds may be left out. HSE06 often makes so wide a gap too narrow, by a few tenths of an eV or, in the widest, by over 2 eV, so levels may lie further from one edge or both than is given, and one just inside the true gap may be missed. The edges' error also passes into the formation energies of charged states, and of those with a shallow or localised carrier.", "The remaining notes are on the crystal's structure and ground state.", "r²SCAN puts Cu's and Ag's filled d levels too high, so such a compound's gap is typically 0.6 to 1.1 eV too narrow, and can close."], "caution": "Some of these results are doubtful; see the notes after them.", "values": {"host_band_gap_eV": 2.58, "stable_charges": [1, -1], "further_charges_may_be_stable": true, "transition_levels": [{"charges": "+1/-1", "above_valence_band_eV": 2.45, "below_conduction_band_eV": 0.12}], "formation_energy_with_fermi_level_at_valence_band_top_eV": {"+1": -0.59, "-1": 4.31}, "formation_energy_with_fermi_level_in_mid_gap_eV": 0.69, "growth_for_these_energies": {"favours_the_defect": "most", "chemical_potentials_from_elements_at_0_K_eV": {"Mg": -2.5, "Cu": -0.23}, "in_equilibrium_with": ["the phases into which the crystal would decompose, in its place", "elemental Ag", "solid AgAlS₂ from the Materials Project", "solid CuAlS₂ from the Materials Project", "solid MgAl₂S₄ from the Materials Project"]}}, "structure": {"cell": {"a": 5.307, "c": 11.192}, "sites": [["Ag", "2a", 0, 0, 0], ["Cu", "2b", 0, 0, 0.5], ["Al", "4d", 0, 0.5, 0.25], ["S", "8i", 0.2329, 0.2329, 0.3651]], "relaxed_in": "r²SCAN", "starting_structure": "a calculated one from the Alexandria database"}, "ground_state": {"method": "r²SCAN", "program": "our DFT code", "energy_above_hull_meV_per_atom": 39, "magnetic_order": "none"}, "notes_on_the_results": {"notes": ["Aligned by the mean electrostatic potential, HSE06's valence-band top lies 0.71 eV below r²SCAN's, and its conduction-band bottom 0.04 eV above r²SCAN's, whose gap is 1.82 eV with the supercell's settings. Unless it is said below, a deep level stays put while those edges move, so its depth changes by that edge's shift.", "The level (+1/−1) takes more than one electron at once, but there the charge 0 lies 0.07 eV higher by a hydrogen-like estimate, so near that a negative U isn't shown.", "At a charge of +1, it has 4 S at 2.41 Å, where Cu had 4 S at 2.31 Å. At a charge of −1, it has 4 S at 2.41 to 2.53 Å and 1 Ag at 2.66 Å, where Cu had 4 S at 2.31 Å, and lies 0.3 Å off the site, and one Ag atom has moved 1.2 Å towards the defect's site.", "These energies put the crystal 39 meV per atom above its competing phases of other formulas, so it is taken as level with them, which narrows the chemical potentials' range or fixes them.", "With the Fermi level less than 0.59 eV above the valence-band top its energy is below zero, so it would form until it had pushed the Fermi level back."], "on_the_method": {"known_error": "Twenty donors' levels were 0.15 eV from measured ones on average, but the seven deeper than 0.1 eV were 0.4 off and the worst 1.4; formation energies were 0.5 eV off for Schottky and Frenkel pairs, nearly all in halides, and a like calculation of neutral oxygen vacancies was 0.8 eV off."}}, "run_times": {"this_property": ["Our DFT code, r²SCAN single point (8 atoms, 75 k-points): 5 s on 4 vCPUs (Intel Xeon 6975P-C).", "Our DFT code, HSE06 single point with band energies (8 atoms, 75 k-points, bands at 2 k-points): 33 s on 16 vCPUs (AMD EPYC).", "Our DFT code, r²SCAN single point with band energies (8 atoms, 147 k-points, bands at 4 k-points): 4 s on 4 vCPUs (Intel Xeon 6975P-C).", "Our DFT code, r²SCAN DFPT Γ-point phonons, permittivity and Born charges with their ground state (8 atoms, 5×5×5 k-mesh, further k-points of its own for the field's response): 32 s on 16 vCPUs (AMD EPYC).", "pydefect, finite-size charge corrections, 9 runs: 2 to 3 s each on 4 vCPUs (AMD EPYC), summing to 22 s.", "Its runs, timed or not, include those on the perfect crystal, and any on an element, but not those behind its hull of competing phases."]}}